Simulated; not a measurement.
{"formula": "Y4Si2O7S3", "space_group": "I4_1/amd", "property": "band gap under pressure", "method": {"name": "r²SCAN, from cells of slightly less and more volume with the shape and atoms relaxed, at 0 K", "program": "dft", "known_error": "In our tests of r²SCAN on nine mostly stiff crystals without moments, the gap's dE/d ln V was on average 1.0 eV from the measured one and its dE/dP 7 meV per GPa, though a soft crystal's error per GPa can be many times that."}, "notes": ["The remaining notes are on the crystal's structure and ground state.", "The gap in r²SCAN is typically 20 to 30% too narrow, by our tests."], "caution": "Some of these results are doubtful; see the notes after them.", "values": {"gap_slope_with_pressure_meV_per_GPa": 3.0, "gap_slope_with_log_volume_eV": -0.38, "least_direct_gap_slope_with_log_volume_eV": -0.38, "hydrostatic_bulk_modulus_GPa": 128}, "structure": {"origin_choice": 2, "cell": {"a": 11.674, "c": 13.638}, "sites": [["Y", "16g", 0.1718, 0.4218, 0.875], ["Y", "16h", 0, 0.0136, 0.3409], ["Si", "16h", 0, 0.1249, 0.0961], ["O", "8e", 0, 0.25, 0.1482], ["O", "16h", 0, 0.0178, 0.1738], ["O", "32i", 0.1224, 0.1089, 0.0415], ["S", "4a", 0, 0.75, 0.125], ["S", "4b", 0, 0.25, 0.375], ["S", "16f", 0.3535, 0, 0]], "relaxed_in": "r²SCAN", "starting_structure": "a measured one from the Crystallography Open Database"}, "ground_state": {"method": "r²SCAN", "program": "dft", "energy_above_hull_meV_per_atom": 0, "band_gap_eV": 2.97, "magnetic_order": "none"}, "notes_on_the_results": {"notes": ["With 2% less and more volume (steps of 0.02 in ln V), and the shape and atoms relaxed, the pressure changes by +2.67 and −2.46 GPa, which is a bulk modulus of 128 GPa. Each 1% of volume changes a by 0.34% and c by 0.31%.", "The r²SCAN gap changes by +7 meV when squeezed and by −9 meV when stretched, so dE/d ln V is −0.38 eV and dE/dP is 3.0 meV per GPa.", "The gap stays direct, so the least direct gap has nearly the same slope.", "Its elastic constants didn't settle whether the structure is mechanically stable, and these results are for it with its symmetry kept.", "A slope of under 1 eV in the volume is within the method's error, so even its sign is unsure."]}, "run_times": {"this_property": ["r²SCAN relaxation in a fixed cell, 5 runs (64 atoms, 75 k-points): from 28 s (2 steps) to 60 s (6 steps) on 16 vCPUs (AMD EPYC), summing to 3.5 min.", "r²SCAN single point with band energies, 3 runs (64 atoms, 16 k-points, bands at 25 k-points): 30 to 33 s each on 16 vCPUs (AMD EPYC), summing to 93 s.", "Together these used 81 vCPU-minutes."]}}